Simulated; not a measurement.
{"formula": "Sr3Mn2AmO8", "space_group": "Amm2", "property": "relaxed structure and formation energy", "method": {"name": "r²SCAN+U (U = 1.7 eV on Mn)", "program": "dft", "known_error": "On oxides and halides with a U in our tests, it missed measured formation enthalpies by 0.03 eV per atom and volumes by 1% on average."}, "notes": ["DFT took every step of the relaxation. No distortion of lower symmetry was looked for, except any that an order of spins or orbitals brings, so the crystal may be unstable against one.", "The values with spin–orbit coupling rest on a further run, with no atom moved and the spins started along c. All the others leave it out. With Pa to Cm we haven't tested the coupling's effect on the formation energy against measurement, and it can differ much between functionals and between programs.", "The hull is built from a list of measured and predicted phases of these elements, in the same method. Most of those were relaxed by a learned potential and then loosely by DFT, which in a few left the potential's cell as it was.", "The energies of the metals with a U, and of O₂, F₂ and Cl₂, each have a shift that is fitted to measured formation enthalpies.", "The density takes Am's mass number as 243.", "The states at the Fermi level are averaged over about 0.1 eV.", "A label such as Sr1 counts that element's sites, in the structure's order.", "Our list of phases has no other structure of this formula, so none was compared.", "Nearly all the compounds of Am from which the hull is built are copies of like elements' compounds, so a missing competing phase is likelier than usual.", "A partly filled 5f shell has several states in r²SCAN, and a calculation can end in one that is up to 0.1 eV per atom above the lowest, with another gap and another ranking of the magnetic orders. In our tests against measurement, r²SCAN bound trivalent americium too weakly, by about 0.8 eV for each Am atom, and tetravalent by 0.4. So it can make americium divalent where it really isn't.", "The moments on americium are the spins alone, without the orbital moment. In trivalent americium, the usual kind, the orbital moment cancels the spin, so americium may really have no moment.", "Americium has no stable isotope, so this crystal is radioactive.", "r²SCAN puts the filled 5f levels of americium too high and the empty ones too low, which can close a gap, and then makes its magnetic order unreliable.", "r²SCAN+U can choose the wrong magnetic order, or give one to a crystal that really has none."], "caution": "Some of these results are doubtful; see the notes after them.", "structure": {"cell": {"a": 5.437, "b": 5.474, "c": 12.268}, "sites": [["Sr", "2a", 0, 0, 0], ["Sr", "2a", 0, 0, 0.2853], ["Sr", "2b", 0.5, 0, 0.4969], ["Mn", "2a", 0, 0, 0.6395], ["Mn", "2b", 0.5, 0, 0.1408], ["Am", "2b", 0.5, 0, 0.7803], ["O", "2a", 0, 0, 0.4839], ["O", "2a", 0, 0, 0.8006], ["O", "2b", 0.5, 0, 0.2993], ["O", "2b", 0.5, 0, 0.9719], ["O", "8f", 0.2557, 0.2459, 0.6448]], "relaxed_in": "r²SCAN+U (U = 1.7 eV on Mn)", "before_relaxation": {"source": "a guess, made by putting other elements into another crystal's structure, with its cell estimated from like compounds, by learned potentials and a fit to DFT's volumes", "space_group": "Amm2", "cell": {"a": 5.441, "b": 5.431, "c": 12.196}, "sites": [["Sr", "2a", 0, 0, 0], ["Sr", "2a", 0, 0, 0.2873], ["Sr", "2b", 0.5, 0, 0.4974], ["Mn", "2a", 0, 0, 0.6424], ["Mn", "2b", 0.5, 0, 0.1418], ["Am", "2b", 0.5, 0, 0.7786], ["O", "2a", 0, 0, 0.4848], ["O", "2a", 0, 0, 0.8036], ["O", "2b", 0.5, 0, 0.3016], ["O", "2b", 0.5, 0, 0.9696], ["O", "8f", 0.2581, 0.2442, 0.6477]]}}, "values": {"formation_energy_eV_per_atom": -2.79, "energy_above_hull_meV_per_atom": 26, "band_gap_eV": 0.0, "states_at_fermi_level_per_eV_per_atom": 0.16, "unenhanced_sommerfeld_coefficient_mJ_per_K2_per_mol_of_atoms": 0.37, "density_g_per_cm3": 6.77, "volume_Å3_per_atom": 13.04, "magnetic_order": "ferromagnetic", "kind_of_order_is_decided_in_this_method": false, "net_moment_μB_per_formula_unit": 13.0, "formation_energy_with_spin_orbit_eV_per_atom": -2.801, "band_gap_with_spin_orbit_eV": 0.0, "states_at_fermi_level_with_spin_orbit_per_eV_per_atom": 0.13, "dimensions_of_bonding": 3, "is_polar": true, "nearest_neighbours_Å": {"Mn–O": 1.91, "Am–O": 2.35, "Sr–O": 2.42}, "neighbours": {"Sr1, Sr2 and Sr3": "9 O at 2.42 to 2.75 Å", "Mn1 and Mn2": "6 O at 1.91 to 2.07 Å [MnO₆ octahedron]", "Am": "9 O at 2.35 to 2.75 Å", "O1": "1 Mn at 1.91 Å and 5 Sr (1 at 2.44, 2 at 2.72 and 2 at 2.74 Å)", "O2 and O3": "1 Mn at 1.94 to 1.98 Å, 3 Sr (1 at 2.42 to 2.45 and 2 at 2.72 to 2.74 Å) and 2 Am at 2.73 to 2.75 Å", "O4": "1 Mn at 2.07 Å, 1 Am at 2.35 Å and 4 Sr (2 at 2.74 and 2 at 2.75 Å)", "O5": "2 Mn at 1.92 and 1.94 Å (176° apart), 1 Am at 2.52 Å and 3 Sr (2 at 2.62 and 1 at 2.65 Å)"}, "shortest_distances_of_other_pairs_Å": {"Sr–Mn": 3.22, "Mn–Am": 3.22, "Sr–Am": 3.48, "Sr–Sr": 3.5, "Mn–Mn": 3.86}, "lowest_mixture_of_other_formulas": [{"formula": "Sr6Mn3O11", "space_group": "Immm", "share_of_atoms": 0.462, "formation_energy_eV_per_atom": -2.765, "structure_is_from": "our own calculations"}, {"formula": "Sr2Mn2O5", "space_group": "Pbam", "share_of_atoms": 0.318, "formation_energy_eV_per_atom": -2.611, "structure_is_from": "the Materials Project"}, {"formula": "Am11O20", "space_group": "P-1", "share_of_atoms": 0.201, "formation_energy_eV_per_atom": -3.272, "structure_is_by_analogy": true}, {"formula": "Sr7Mn4O15", "space_group": "P2_1/c", "share_of_atoms": 0.019, "formation_energy_eV_per_atom": -2.709, "structure_is_from": "the Materials Project"}], "energy_above_that_mixture_meV_per_atom": 26}, "notes_on_the_results": {"notes": ["Through its 9 O, Sr1 shares faces with 5 Sr and 4 Mn, edges with 2 Sr and 2 Am, and corners with 4 Sr, 1 Mn and 4 Am. Through its 9 O, Sr2 shares faces with 1 Sr, 4 Mn and 4 Am, edges with 4 Sr, and corners with 8 Sr and 1 Mn. Through its 9 O, Sr3 shares faces with 4 Sr, 4 Mn and 1 Am, edges with 2 Sr and 2 Am, and corners with 8 Sr and 1 Mn. Through its 6 O, Mn1 shares faces with 6 Sr and 2 Am, and corners with 2 Sr and 4 Mn (Mn–O–Mn 176°). Through its 6 O, Mn2 shares faces with 6 Sr and 2 Am, and corners with 1 Sr, 4 Mn (Mn–O–Mn 176°) and 1 Am. Through its 9 O, Am shares faces with 5 Sr and 4 Mn, edges with 4 Sr, and corners with 4 Sr, 1 Mn and 4 Am.", "The formation energy is relative to fcc Sr (ferromagnetic in r²SCAN, unlike the real metal; the moments lower that metal by about 8 meV per Sr atom), Mn's fitted energy, distorted double hcp Am (antiferromagnetic in r²SCAN, unlike the real metal) and O₂'s fitted energy.", "The relaxed crystal is itself among the listed phases, one built by analogy with a form of Sr₃NdMn₂O₈.", "The magnetic order is undecided, since the lowest states are too close to rank with confidence.", "Occupations of the d shells' natural orbitals, out of 1 for each spin, with U = 1.7 eV on Mn: Mn1, majority 1.00, 0.99 × 2, 0.71, 0.54 and minority 0.27, 0.22, 0.11 × 2, 0.10; Mn2, majority 1.00, 0.99 × 2, 0.69, 0.58 and minority 0.25, 0.23, 0.10 × 3.", "The electrons with a U may settle in several states, and this is the lowest that a search found in this cell.", "The crystal comes out as a metal with its U, which suits insulators: a U favours moments, and an order of charges or orbitals that would open a gap can be missed."]}, "run_times": {"relaxation_and_ground_state": ["r²SCAN+U single point, 15 runs (14 atoms, spin-polarised): from 25 s (36 k-points, light settings) to 97 s (120 k-points, light settings) on 4 vCPUs, summing to 15 min.", "r²SCAN+U single point, 19 runs (spin-polarised): from 32 s (28 atoms, 60 k-points, light settings) to 13 min (56 atoms, 64 k-points, light settings) on 16 vCPUs, summing to 43 min.", "r²SCAN+U single point (14 atoms, 504 k-points, spin-polarised): 5.0 min on 32 vCPUs (Intel Xeon).", "r²SCAN+U search for the lowest filling of the orbitals, 2 runs (14 atoms, 3×3×3 k-mesh, spin-polarised, light settings): 24 to 96 s each on 4 vCPUs.", "r²SCAN+U relaxation, 4 runs (spin-polarised): from 3.4 min (14 atoms, 200 k-points, 7 steps) to 8.2 min (14 atoms, 480 k-points, 6 steps) on 16 vCPUs (Intel Xeon), summing to 23 min.", "r²SCAN+U single point with band energies, 2 runs (14 atoms, 504 k-points, spin-polarised): 95 s (bands at 4 k-points) and 2.0 min (bands at 211 k-points) on 16 vCPUs (Intel Xeon).", "r²SCAN+U single point with density of states (14 atoms, 162 k-points, 1,296-point k-mesh for the density of states, spin-polarised): 47 s on 16 vCPUs (AMD EPYC).", "r²SCAN+U+SOC single point with density of states (14 atoms, 162 k-points, 1,296-point k-mesh for the density of states): 9.8 min on 16 vCPUs (Intel Xeon).", "Together these used 25 vCPU-hours."]}}